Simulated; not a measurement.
{"series": "Core levels after a step on hydroxylated wurtzite ZnO(0001), with 5.6 bridging OH per nm²: first MMe₃ binds at O–H and loses Me as CH₄; and in this step the grafted group loses Me as CH₄ to another O–H", "what_changes": "the central atom M", "about": "These values are gathered from the members' own records, and the series may have further members that aren't given here. A pair of members is compared in the methods that have both. The methods disagree on it if two put it in opposite orders, each by more than any stated margin, and it's otherwise too close to tell if one is within that margin. Signs are counted likewise. A percentage is null where the mean size is within the margin. Agreement between methods doesn't show that they're right.", "quantities": [{"quantity": "C 1s binding energy from the clean face's vacuum level, in eV", "methods_and_checks": ["Plane-wave PAW DFT in VASP 6.6.1, as the difference of total energies with and without a core hole, corrected on a surface for the hole's periodic images. Each functional takes the same structure, which r²SCAN+rVV10 in our DFT code relaxed, mostly from a learned potential's proposal. Each element's binding energies are tied to one measured line, so the functionals' agreement on their size shows little, and it's their changes between members that test them. The runs have a frozen core, and on our test molecules r²SCAN's 2p shifts of Al, Si, P and S were on average 6 to 7% larger than all-electron PySCF's, by up to 0.6 eV, and some metals' were off by as large a share or more. A small shift whose initial- and final-state parts nearly cancel can be off by a larger one. A member with unlike atoms of an element gives the sort that its note names. Unless the quantity names an element, that atom can be of another element from one member to the next, as the one that binds comes first. Outside metals each face has its own zero, its vacuum level, so a change of binding energy between faces includes that of their potentials, and spectra wouldn't show it as it stands. Members can differ in their site and coverage, and their own records have the known errors."], "members": [{"member": "Ga", "note": "1s of C in CH3Ga, bonded to 3 H and Ga; its own record has a doubt; its sort is unchecked against measurements", "r²SCAN": 287.32, "HSE06": 287.34, "PBEsol": 287.44}, {"member": "In", "note": "1s of C in CH3In, bonded to 3 H and In; its own record has a doubt; its sort is unchecked against measurements", "r²SCAN": 287.68, "HSE06": 287.78, "PBEsol": 287.76}], "agreement": {"margin": 0.1, "all methods": {"on_each_member's_sign": {"agree": 2, "disagree": 0}, "on_each_pair's_order": {"agree": 1, "disagree": 0}}, "HSE06 against r²SCAN": {"on_each_member's_sign": {"agree": 2, "disagree": 0}, "on_each_pair's_order": {"agree": 1, "disagree": 0}, "mean_difference": 0.06, "mean_absolute_difference_as_percent_of_the_mean_size": 0.0, "mean_absolute_difference_in_changes_between_members_as_percent_of_their_mean_size": 22.2}, "PBEsol against r²SCAN": {"on_each_member's_sign": {"agree": 2, "disagree": 0}, "on_each_pair's_order": {"agree": 1, "disagree": 0}, "mean_difference": 0.1, "mean_absolute_difference_as_percent_of_the_mean_size": 0.0, "mean_absolute_difference_in_changes_between_members_as_percent_of_their_mean_size": 11.1}}}, {"quantity": "shift from the substrate's own line, of a surface atom that the species has changed, in eV", "methods_and_checks": ["Plane-wave PAW DFT in VASP 6.6.1, as the difference of total energies with and without a core hole, corrected on a surface for the hole's periodic images. Each functional takes the same structure, which r²SCAN+rVV10 in our DFT code relaxed, mostly from a learned potential's proposal. Each element's binding energies are tied to one measured line, so the functionals' agreement on their size shows little, and it's their changes between members that test them. The runs have a frozen core, and on our test molecules r²SCAN's 2p shifts of Al, Si, P and S were on average 6 to 7% larger than all-electron PySCF's, by up to 0.6 eV, and some metals' were off by as large a share or more. A small shift whose initial- and final-state parts nearly cancel can be off by a larger one. A member with unlike atoms of an element gives the sort that its note names. Unless the quantity names an element, that atom can be of another element from one member to the next, as the one that binds comes first. Outside metals each face has its own zero, its vacuum level, so a change of binding energy between faces includes that of their potentials, and spectra wouldn't show it as it stands. Members can differ in their site and coverage, and their own records have the known errors."], "members": [{"member": "Ga", "note": "1s of surface O bonded to 2 Zn, and to Ga of the species; its own record has a doubt; its sort is unchecked against measurements. Its polar slab has a field that, by a PBEsol test of one ending, lowers the top's lines against the substrate's own by roughly 0.2 eV, which can be most of a shift.", "r²SCAN": -0.86, "HSE06": -0.82, "PBEsol": -0.84}, {"member": "In", "note": "1s of surface O bonded to 3 Zn, and to In of the species; its own record has a doubt; its sort is unchecked against measurements. Its polar slab has a field that, by a PBEsol test of one ending, lowers the top's lines against the substrate's own by roughly 0.2 eV, which can be most of a shift.", "r²SCAN": -1.0, "HSE06": -0.94, "PBEsol": -0.99}], "agreement": {"margin": 0.1, "all methods": {"on_each_member's_sign": {"agree": 2, "disagree": 0}, "on_each_pair's_order": {"agree": 1, "disagree": 0}}, "HSE06 against r²SCAN": {"on_each_member's_sign": {"agree": 2, "disagree": 0}, "on_each_pair's_order": {"agree": 1, "disagree": 0}, "mean_difference": 0.05, "mean_absolute_difference_as_percent_of_the_mean_size": 5.4, "mean_absolute_difference_in_changes_between_members_as_percent_of_their_mean_size": 14.3}, "PBEsol against r²SCAN": {"on_each_member's_sign": {"agree": 2, "disagree": 0}, "on_each_pair's_order": {"agree": 1, "disagree": 0}, "mean_difference": 0.015, "mean_absolute_difference_as_percent_of_the_mean_size": 1.6, "mean_absolute_difference_in_changes_between_members_as_percent_of_their_mean_size": 7.1}}}]}